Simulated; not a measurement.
{"series": "Loss of Me from MMe3(NEt2) as a radical, in the gas", "what_changes": "the central atom, M", "about": "These values are gathered from the members' own records, and the series may have further members that aren't given here. A pair of members is compared in the methods that have both. The methods disagree on it if two put it in opposite orders, each by more than any stated margin, and it's otherwise too close to tell if one is within that margin. Signs are counted likewise. A percentage is null where the mean size is within the margin. Agreement between methods doesn't show that they're right.", "quantities": [{"quantity": "the reaction's enthalpy at 298 K, in kJ/mol", "methods_and_checks": ["Single points, in Gaussian bases, on PBE0-D3(BJ) structures, with shared vibrational and spin–orbit terms. CCSD(T) is in a triple-zeta basis, with MP2's correction to quadruple zeta. A member may never have been made. The check that follows covers only the members that are marked as within it. On 36 measured main-group bond enthalpies (nearly all to H, halogens or alkyls, and none of them to Ga or In), ωB97M-V is off by a mean of 10 kJ/mol (3.1%), and passes the marks that were set beforehand."], "members": [{"member": "SiMe3(NEt2)", "note": "It's within the check.", "ωB97M-V": 387.9, "PBE0-D3(BJ)": 364.2, "r²SCAN-D4": 346.9, "ωB97M(2)": 384.7, "CCSD(T)": 376.1}, {"member": "GeMe3(NEt2)", "note": "It's within the check.", "ωB97M-V": 322.1, "PBE0-D3(BJ)": 310.6, "r²SCAN-D4": 289.9, "ωB97M(2)": 327.7, "CCSD(T)": 324.0}, {"member": "SnMe3(NEt2)", "note": "It's within the check.", "ωB97M-V": 283.1, "PBE0-D3(BJ)": 268.3, "r²SCAN-D4": 244.9, "ωB97M(2)": 285.3, "CCSD(T)": 281.0}], "agreement": {"margin": 4.0, "all methods": {"on_each_member's_sign": {"agree": 3, "disagree": 0}, "on_each_pair's_order": {"agree": 3, "disagree": 0}}, "PBE0-D3(BJ) against ωB97M-V": {"on_each_member's_sign": {"agree": 3, "disagree": 0}, "on_each_pair's_order": {"agree": 3, "disagree": 0}, "mean_difference": -16.7, "mean_absolute_difference_as_percent_of_the_mean_size": 5.0, "mean_absolute_difference_in_changes_between_members_as_percent_of_their_mean_size": 11.6}, "r²SCAN-D4 against ωB97M-V": {"on_each_member's_sign": {"agree": 3, "disagree": 0}, "on_each_pair's_order": {"agree": 3, "disagree": 0}, "mean_difference": -37.1, "mean_absolute_difference_as_percent_of_the_mean_size": 11.2, "mean_absolute_difference_in_changes_between_members_as_percent_of_their_mean_size": 8.4}, "ωB97M(2) against ωB97M-V": {"on_each_member's_sign": {"agree": 3, "disagree": 0}, "on_each_pair's_order": {"agree": 3, "disagree": 0}, "mean_difference": 1.53, "mean_absolute_difference_as_percent_of_the_mean_size": 1.1, "mean_absolute_difference_in_changes_between_members_as_percent_of_their_mean_size": 8.4}, "CCSD(T) against ωB97M-V": {"on_each_member's_sign": {"agree": 3, "disagree": 0}, "on_each_pair's_order": {"agree": 3, "disagree": 0}, "mean_difference": -4.0, "mean_absolute_difference_as_percent_of_the_mean_size": 1.6, "mean_absolute_difference_in_changes_between_members_as_percent_of_their_mean_size": 13.1}}}, {"quantity": "the length of the bond that breaks, in Å", "methods_and_checks": ["Relaxed in PBE0-D3(BJ), in the DFT code. On 33 measured gas-phase bond lengths, PBE0-D3(BJ) is off by a mean of 0.009 Å (0.5%), and passes the marks that were set beforehand."], "members": [{"member": "SiMe3(NEt2)", "PBE0-D3(BJ)": 1.878}, {"member": "GeMe3(NEt2)", "PBE0-D3(BJ)": 1.957}, {"member": "SnMe3(NEt2)", "PBE0-D3(BJ)": 2.151}]}]}